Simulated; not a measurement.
{"formula": "K2ScNpSe4", "space_group": "P2/m", "property": "electric field gradients and quadrupole couplings", "method": {"name": "r²SCAN+rVV10", "program": "dft", "known_error": "In our tests on 74 crystals, none a known magnet or with a U, 83 quadrupole couplings lay typically 10% from the measured ones, but small ones can be far off, and in four salts with nearly degenerate d orbitals Fe's Mössbauer splittings were mostly 1.6 to 3 times too large."}, "notes": ["The gradients are for atoms at rest. Vzz is the tensor's principal value of largest size. A coupling is the size of eQVzz/h, for the isotope's tabulated quadrupole moment Q (Stone, IAEA, INDC(NDS)-0833, 2021). A site's number counts its element's sites in the structure's order.", "Spin–orbit coupling is left out, which can move the gradients at and beside Np. In our tests it moved some heavy elements' by next to nothing, and Bi's in Bi₂Se₃ by over half.", "The gradients are those of the magnetic state, whose order, uneven filling of the orbitals or slight distortion can give a site a gradient or an asymmetry that the structure's symmetry forbids. Where it makes a site's atoms differ, the largest is given. An NQR line leaves out the hyperfine field of that order, which would split it.", "The remaining notes are on the crystal's structure and ground state.", "A partly filled 5f shell has several states in r²SCAN, and a calculation can end in one that is up to 0.1 eV per atom above the lowest, with another gap and another ranking of the magnetic orders.", "The ground state's moments on neptunium are the spins alone, without the orbital moments that spin–orbit coupling brings. The real moments on neptunium, and their order, may be quite different, or they may vanish.", "r²SCAN puts the filled 5f levels of neptunium too high and the empty ones too low, so the real gap may be much wider than r²SCAN's.", "r²SCAN+rVV10 can choose the wrong magnetic order, or give one to a crystal that really has none."], "caution": "The crystal's structure or ground state is in some doubt; see the notes after the results.", "values": {"sites": {"K1": {"Vzz_1e21_V_per_m2": -1.8, "asymmetry": 0.19, "isotope": "39K", "quadrupole_coupling_size_MHz": 2.63, "highest_NQR_line_MHz": 1.32}, "K2": {"Vzz_1e21_V_per_m2": -1.37, "asymmetry": 0.18, "isotope": "39K", "quadrupole_coupling_size_MHz": 2.0, "highest_NQR_line_MHz": 1.01}, "Sc": {"Vzz_1e21_V_per_m2": 0.75, "asymmetry": 0.61, "Vzz_axis": "at 86° to its shortest bond (to Se)", "isotope": "45Sc", "quadrupole_coupling_size_MHz": 3.97, "highest_NQR_line_MHz": 0.817}, "Np": {"Vzz_1e21_V_per_m2": null}, "Se1": {"Vzz_1e21_V_per_m2": -6.26, "asymmetry": 0.51}, "Se2": {"Vzz_1e21_V_per_m2": 5.34, "asymmetry": 0.56}}}, "structure": {"cell": {"a": 7.177, "b": 4.14, "c": 7.914, "beta": 107.53}, "sites": [["K", "1a", 0, 0, 0], ["K", "1e", 0.5, 0.5, 0], ["Sc", "1f", 0, 0.5, 0.5], ["Np", "1g", 0.5, 0, 0.5], ["Se", "2m", 0.2184, 0, 0.7011], ["Se", "2n", 0.2469, 0.5, 0.2917]], "relaxed_in": "r²SCAN+rVV10", "starting_structure": "a calculated one from the Alexandria database"}, "ground_state": {"method": "r²SCAN+rVV10", "program": "dft", "energy_above_hull_meV_per_atom": 21, "magnetic_order": "ferromagnetic", "kind_of_order_is_decided_in_this_method": false}, "notes_on_the_results": {"notes": ["In 10²¹ V/m², Vzz comes out as +10.4 (asymmetry 0.30) at Np. That isn't given as a value, since the f shell may be partly filled, and this calculation can't be relied on for which of its orbitals are filled.", "The remaining notes are on the crystal's structure and ground state.", "The magnetic order is undecided, since the lowest states are too close to rank with confidence.", "The gap depends on the order: in r²SCAN+rVV10 and on the same k-points, another state, with opposed spins and no net moment, has a gap that is 0.09 eV wider."]}, "run_times": {"this_property": ["r²SCAN+rVV10 single point with electric field gradients (8 atoms, 240 k-points, spin-polarised): 2.1 min on 16 vCPUs (Intel Xeon)."]}}